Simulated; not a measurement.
{"formula": "Ca8PtAu2", "space_group": "C2/m", "property": "plasma frequency and Fermi velocity", "method": {"name": "r²SCAN", "program": "The DFT code and BoltzTraP2 26.3.1", "known_error": "In our tests on 28 metals, its plasma frequencies missed the measured ones by 13% in the median and were mostly too high, most of all in the magnets Fe and FeSn, at 1.7 and 2.6 times the measured."}, "notes": ["BoltzTraP2 interpolated the bands from 3355 irreducible k-points. The sums over the Fermi surface are at 300 K, without spin–orbit coupling. The plasma frequency is Drude's, unscreened. All electrons are taken to have one mean free path λ, which isn't calculated. Correlations that make electrons heavier are left out."], "structure": {"cell": {"a": 12.69, "b": 9.12, "c": 6.844, "beta": 107.89}, "sites": [["Ca", "4i", 0.1331, 0, 0.7438], ["Ca", "4i", 0.4215, 0, 0.2215], ["Ca", "8j", 0.1473, 0.2031, 0.25], ["Pt", "2a", 0, 0, 0], ["Au", "4i", 0.3206, 0, 0.5652]], "relaxed_in": "r²SCAN", "starting_structure": "a calculated one from the Alexandria database"}, "values": {"plasma_frequency_eV": 2.4, "rms_fermi_velocity_1e5_m_per_s": 3.43, "resistivity_times_mean_free_path_1e-16_ohm_m2": 31.5, "lowest_plasma_frequency_eV": 2.14, "highest_plasma_frequency_eV": 2.59, "resistivity_times_mean_free_path_along_best_axis_1e-16_ohm_m2": 28.2, "resistivity_times_mean_free_path_along_worst_axis_1e-16_ohm_m2": 38.1}, "ground_state": {"method": "r²SCAN", "program": "dft", "energy_above_hull_meV_per_atom": 50, "magnetic_order": "none"}, "notes_on_the_results": {"notes": ["The plasma frequency is 2.59 eV at 6° from a, 2.44 at 6° from the normal to the ab plane and 2.14 along b, with a root mean square of 2.40. On their own k-mesh, these sums have 0.64 states per eV and atom at the Fermi level.", "The resistivity times λ is 28.2 × 10⁻¹⁶ Ω m² normal to the bc plane, 29.9 along c and 38.1 along b, with a harmonic mean of 31.5."]}, "run_times": {"this_property": ["r²SCAN single point with band energies, 11 runs (11 atoms, 126 k-points): from 18 s (bands at 60 k-points) to 54 s (bands at 1,119 k-points) on 16 vCPUs (AMD EPYC), summing to 6.7 min.", "BoltzTraP2, band interpolation and Boltzmann transport, 4 runs (11 atoms, 6 bands): from 3 s (172 irreducible k-points) to 8 s (1,208 irreducible k-points) on 4 vCPUs (AMD EPYC), summing to 19 s.", "BoltzTraP2, band interpolation and Boltzmann transport (11 atoms, 6 bands, 3,355 irreducible k-points): 25 s on 32 vCPUs (Intel Xeon).", "Together these used 2.0 vCPU-hours."]}}